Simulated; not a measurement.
{"material": "amorphous Si₇₀Al₃₀ oxynitride with 26% N", "nominal_atomic_percent": {"Al": 11.38, "N": 16.14, "O": 45.94, "Si": 26.54}, "how_its_cells_were_made": "The learned potential PET-MAD-S 1.6 cooled 6 melts of about 101 atoms (starting temperature 3900 to 4400 K) at 86 to 97 K/ps, with its pressure corrected to DFT's, to 45% of their starting temperature, and then to 300 K in a few ps. VASP, in r²SCAN+rVV10 without spin, then relaxed each glass's atoms and volume at 0 K. Springs kept the hot anions from pairing. So fast a quench leaves more disorder than a real glass has, and the composition may really crystallise or unmix.", "cell": "Number 2 of 6. One cell's values scatter about the glass's.", "atoms_in_the_cell": {"Al": 11, "N": 17, "O": 47, "Si": 28}, "structure": {"method": "A learned potential's quench, last relaxed in r²SCAN+rVV10 by our DFT code.", "cubic_cell_side_angstrom": 10.944, "positions_angstrom": {"Al": [[10.19, 8.72, 1.03], [0.12, 4.35, 8.96], [6.21, 2.12, 8.79], [1.59, 10.02, 10.88], [1.02, 5.02, 5.85], [7.3, 7.33, 0.64], [4.15, 8.67, 0.35], [3.18, 10.72, 2.42], [3.8, 10.58, 8.72], [2.2, 4.04, 10.78], [0.99, 0.95, 4.33]], "N": [[7.42, 9.27, 4.63], [3.04, 8.97, 1.91], [1.66, 2.87, 9.29], [4.04, 4.64, 10.88], [4.1, 5.25, 5.26], [7.12, 8.4, 8.98], [0.4, 1.89, 2.84], [4.42, 2.67, 4.33], [3.06, 3.55, 6.76], [1.73, 3.97, 4.36], [10.36, 1.66, 8.19], [1.16, 5.44, 9.96], [6.54, 3.71, 9.67], [7.62, 1.71, 7.7], [3.73, 6.31, 2.51], [6.45, 7.57, 6.72], [0.93, 7.57, 3.39]], "O": [[7.32, 1.03, 5.09], [1.51, 6.46, 1.41], [2.12, 6.01, 6.85], [6.73, 2.42, 3.02], [0.05, 10.36, 1.08], [1.89, 3.63, 1.48], [1.06, 0.01, 9.53], [3.17, 7.15, 10.82], [4.92, 0.36, 3.02], [9.13, 10.85, 6.37], [10.54, 5.82, 5.35], [5.93, 1.33, 0.87], [8.14, 6.7, 4.89], [9.41, 4.24, 9.48], [9.27, 10.24, 8.8], [4.41, 2.86, 8.84], [3.22, 9.75, 10.2], [7.47, 5.64, 8.39], [9.16, 7.2, 7.3], [7.54, 10.87, 10.35], [6.77, 10.2, 7.07], [10.91, 1.82, 0.08], [4.5, 9.16, 8.04], [8.73, 8.62, 0.01], [7.54, 10.84, 2.43], [10.82, 4.77, 2.7], [5.44, 7.13, 0.52], [9.95, 7.03, 1.54], [6.79, 3.49, 5.5], [0.76, 8.32, 10.77], [7.32, 8.13, 2.17], [4.5, 5.38, 8.25], [2.16, 0.54, 1.16], [0.78, 1.71, 5.85], [5.83, 4.82, 3.33], [10.14, 8.4, 5.31], [0.23, 4.0, 7.17], [5.3, 0.58, 9.38], [5.56, 7.33, 4.19], [9.59, 9.18, 2.86], [2.74, 0.64, 3.93], [5.51, 9.71, 0.5], [4.7, 0.23, 5.81], [0.67, 10.22, 4.12], [2.99, 0.92, 7.9], [7.79, 5.81, 0.03], [9.29, 2.73, 5.86]], "Si": [[0.54, 1.5, 9.49], [4.21, 6.07, 0.8], [3.54, 5.25, 6.92], [7.74, 2.3, 6.08], [6.86, 7.69, 5.08], [2.44, 7.52, 2.51], [6.01, 0.1, 10.78], [6.01, 8.91, 7.67], [10.65, 2.49, 6.71], [9.52, 6.96, 5.73], [7.63, 10.53, 5.75], [0.11, 6.31, 2.4], [0.54, 1.03, 1.39], [1.51, 6.85, 10.71], [3.27, 3.7, 5.04], [7.91, 9.35, 3.0], [4.77, 5.96, 3.86], [7.64, 7.12, 7.88], [10.87, 8.86, 3.98], [7.9, 4.78, 9.72], [4.96, 4.33, 9.47], [9.03, 0.62, 7.86], [5.97, 3.39, 4.08], [4.26, 0.97, 4.55], [1.01, 3.54, 2.84], [6.36, 1.0, 2.39], [8.18, 9.52, 9.71], [2.94, 2.5, 8.09]]}}, "density": {"method": "The volume that VASP's r²SCAN+rVV10 gave after the learned potential's quench.", "known_error": "It was 4% from the measured density (root mean square) in 45 oxide glasses and dense films.", "g_per_cm3": 2.63}, "thermal_conductivity": {"method": "Calculated by the harmonic theory of Allen and Feldman, in r²SCAN+rVV10 without spin, by our plane-wave PAW DFT code. That relaxed the cell's atoms again at its volume, to 0.003 eV/Å, and found its force constants by perturbation theory, at 500 eV and Γ. They were interpolated to 4×4×4 wavevectors, with the long-ranged forces of the Born charges. A mode's diffusivity sums its couplings to the others by the heat flux, and we gave that sum's delta function a Gaussian's standard deviation of 1.6 meV, which is four spacings of the lower half of the modes. The modes have Bose–Einstein statistics, and the structure is frozen at every temperature. Anharmonicity, the long free paths of sound waves, any electrons' heat and a film's interfaces are left out.", "known_error": "It usually reads low, and it failed its check on films. For about 55 bulk oxide glasses at room temperature, it gave a median 0.8 of the measured value, and 0.65 to 1.1 for eight in ten. About a quarter of those were measured as diffusivities, which we multiplied by our own heat capacities. For 19 oxide and nitride films the median was 0.8 too, but that range was 0.5 to 1.6, and it predicted the changes between one laboratory's films no better than assuming none. In–Zn and In–Ga–Zn oxides read 0.45 to 0.75, and no oxide of Hf or Zr could be checked. Other temperatures are nearly unchecked, and the cold values can be much lower still, as Si₃N₄'s was at 100 K.", "at_300_k_w_per_m_k": 0.997, "along_x_y_and_z_at_300_k_w_per_m_k": [0.983, 1.03, 0.981], "by_temperature_w_per_m_k": {"100 K": 0.41, "150 K": 0.626, "200 K": 0.787, "250 K": 0.907, "300 K": 0.997, "400 K": 1.12, "500 K": 1.2, "600 K": 1.25}}, "dielectric_response": {"method": "Perturbation theory in r²SCAN+rVV10 by our DFT code, on a shifted 2×2×2 mesh, with the ions' part from the harmonic modes at Γ. One soft mode can dominate that part in a cell.", "known_error": "These weren't themselves checked against measurements. In 356 oxide cells both constants were a median 2% above those of a method in VASP, whose static constant erred by about 25% against measured oxides. That one was 1.6 to 1.8 times too high for five of nine films with much La or Zr, and only 0.4 to 0.6 of the four highest measured constants, those of Nb₂O₅, SrTa₂O₆, LaLuO₃ and a bismuth borate.", "electronic_dielectric_constant": 2.73, "static_dielectric_constant": 5.87, "mean_born_charges_e": {"Al": 2.8, "N": -2.09, "O": -1.74, "Si": 3.09}}, "run_times": ["r²SCAN+rVV10 relaxation, perturbation theory with a field and Allen–Feldman sums in our DFT code (103 atoms): 426 s on 16 vCPUs (AMD EPYC)."]}